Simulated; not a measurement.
{"formula": "NdCo4B4", "space_group": "P4_2/n", "property": "electric field gradients and quadrupole couplings", "method": {"name": "r²SCAN", "program": "our DFT code", "known_error": "In our tests on 74 crystals, none a known magnet or with a U, 83 quadrupole couplings lay typically 10% from the measured ones, but small ones can be far off, and in four salts with nearly degenerate d orbitals Fe's Mössbauer splittings were mostly 1.6 to 3 times too large."}, "notes": ["The gradients are for atoms at rest. Vzz is the tensor's principal value of largest size. A coupling is the size of eQVzz/h, for the isotope's tabulated quadrupole moment Q (Stone, IAEA, INDC(NDS)-0833, 2021).", "The gradients are those of the magnetic state, whose order, uneven filling of the orbitals or slight distortion can give a site a gradient or an asymmetry that the structure's symmetry forbids. Where it makes a site's atoms differ, the largest is given. An NQR line leaves out the hyperfine field of that order, which would split it.", "In our tests on five metals of lanthanides with 4f in the core, each relaxed in both codes, our DFT code's and VASP's gradients at atoms other than the lanthanide and Pt differed by up to a quarter, and small ones and their asymmetries by more.", "Any hyperfine field from the 4f moments of Nd is left out.", "The remaining notes are on the crystal's structure and ground state.", "Nd is calculated as trivalent, with its 4f electrons held in the core, so their moment and levels are left out. Its PAW file is pslibrary's, regenerated with an added f projector that was set by agreement with VASP."], "caution": "Some of these results are doubtful; see the notes after them.", "values": {"sites": {"Nd": {"Vzz_1e21_V_per_m2": null}, "Co": {"Vzz_1e21_V_per_m2": -2.14, "asymmetry": 0.8, "isotope": "59Co", "quadrupole_coupling_size_MHz": 21.8, "highest_NQR_line_MHz": 4.35}, "B": {"Vzz_1e21_V_per_m2": 1.18, "asymmetry": 0.54, "Vzz_axis": "at right angles to c", "isotope": "11B", "quadrupole_coupling_size_MHz": 1.15, "highest_NQR_line_MHz": 0.604}}}, "structure": {"origin_choice": 2, "cell": {"a": 7.038, "c": 3.764}, "sites": [["Nd", "2a", 0.25, 0.25, 0.25], ["Co", "8g", 0.1085, 0.6355, 0.1451], ["B", "8g", 0.0463, 0.9121, 0.1477]], "relaxed_in": "r²SCAN", "starting_structure": "a measured one from the Crystallography Open Database"}, "ground_state": {"method": "r²SCAN", "program": "our DFT code", "energy_above_hull_meV_per_atom": 0, "magnetic_order_without_4f_moments": "antiferromagnetic", "kind_of_order_is_decided_in_this_method": false}, "notes_on_the_results": {"notes": ["In 10²¹ V/m², Vzz comes out as +23.0 (asymmetry 0.01) at Nd. That isn't given as a value, since the 4f electrons are frozen as a round shell, which leaves out their own gradient.", "By Löwdin's projections, B's p orbital along the axis of Vzz holds 0.82 electrons, and the two across it 0.94 each on average. These counts move charge from anions to cations, so they compare only between sites with like neighbours, and to about 0.03 electron. In our tests an imbalance of under 0.2 electron followed the gradient poorly.", "At Co, a coarser mesh of k-points may change the gradient by up to a quarter, or by 0.04 × 10²¹ V/m² where it is small.", "Where the asymmetry is near 1, Vzz's sign and axis say little.", "The remaining notes are on the crystal's structure and ground state.", "Learned potentials relaxed some other structures of this formula and put them higher, and DFT didn't calculate them, so one may still be lower.", "The magnetic order is undecided, since the lowest states are too close to rank with confidence. DFT often gives a metal weak moments, outside its 4f shells, that the real one lacks, so this one's may not be real."]}, "run_times": {"this_property": ["Our DFT code, r²SCAN single point with electric field gradients, 2 runs (36 atoms, spin-polarised): 80 s (180 k-points) and 2.7 min (294 k-points) on 16 vCPUs (AMD EPYC).", "Our DFT code, r²SCAN single point (36 atoms, 256 k-points, spin-polarised): 2.5 min on 16 vCPUs (AMD EPYC).", "Together these used 1.8 vCPU-hours."]}}